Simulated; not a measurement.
{"formula": "Ni3Pt2Ga8", "space_group": "Cmmm", "property": "plasma frequency and Fermi velocity", "method": {"name": "r²SCAN", "program": "The DFT code and BoltzTraP2 26.3.1", "known_error": "In our tests on 28 metals, its plasma frequencies missed the measured ones by 13% in the median and were mostly too high, most of all in the magnets Fe and FeSn, at 1.7 and 2.6 times the measured."}, "notes": ["BoltzTraP2 interpolated the bands from 469 irreducible k-points. The sums over the Fermi surface are at 300 K, without spin–orbit coupling. The plasma frequency is Drude's, unscreened. All electrons are taken to have one mean free path λ, which isn't calculated. Correlations that make electrons heavier are left out."], "structure": {"cell": {"a": 8.036, "b": 12.192, "c": 4.007}, "sites": [["Ni", "2a", 0, 0, 0], ["Ni", "4h", 0.2371, 0, 0.5], ["Pt", "4i", 0, 0.2563, 0], ["Ga", "4j", 0, 0.1273, 0.5], ["Ga", "4j", 0, 0.3904, 0.5], ["Ga", "8p", 0.2475, 0.3813, 0]], "relaxed_in": "r²SCAN", "starting_structure": "a calculated one from the Alexandria database"}, "values": {"plasma_frequency_eV": 5.63, "rms_fermi_velocity_1e5_m_per_s": 6.96, "resistivity_times_mean_free_path_1e-16_ohm_m2": 11.8, "lowest_plasma_frequency_eV": 5.1, "highest_plasma_frequency_eV": 5.93, "resistivity_times_mean_free_path_along_best_axis_1e-16_ohm_m2": 10.4, "resistivity_times_mean_free_path_along_worst_axis_1e-16_ohm_m2": 14.0}, "ground_state": {"method": "r²SCAN", "program": "dft", "energy_above_hull_meV_per_atom": 63, "magnetic_order": "none"}, "notes_on_the_results": {"notes": ["The plasma frequency is 5.93 eV along b, 5.83 along c and 5.10 along a, with a root mean square of 5.63. On their own k-mesh, these sums have 0.38 states per eV and atom at the Fermi level.", "The resistivity times λ is 10.4 × 10⁻¹⁶ Ω m² along c, 11.6 along b and 14.0 along a, with a harmonic mean of 11.8."]}, "run_times": {"this_property": ["r²SCAN single point with band energies, 5 runs (13 atoms, 250 k-points): from 11 s (bands at 74 k-points) to 40 s (bands at 320 k-points) on 16 vCPUs (Intel Xeon), summing to 2.2 min.", "BoltzTraP2, band interpolation and Boltzmann transport, 3 runs (13 atoms): from 6 s (7 bands, 74 irreducible k-points) to 8 s (8 bands, 469 irreducible k-points) on 4 vCPUs (AMD EPYC), summing to 22 s.", "Together these used 37 vCPU-minutes."]}}